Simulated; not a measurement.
{"formula": "Na2AgPuBr6", "space_group": "P2_1/c", "property": "electric field gradients and quadrupole couplings", "method": {"name": "r²SCAN+U (U = 1 eV on Pu)", "program": "dft", "known_error": "In our tests on 74 crystals, none a known magnet or with a U, 83 quadrupole couplings lay typically 10% from the measured ones, but small ones can be far off, and in four salts with nearly degenerate d orbitals Fe's Mössbauer splittings were mostly 1.6 to 3 times too large."}, "notes": ["The gradients are for atoms at rest. Vzz is the tensor's principal value of largest size. A coupling is the size of eQVzz/h, for the isotope's tabulated quadrupole moment Q (Stone, IAEA, INDC(NDS)-0833, 2021). A site's number counts its element's sites in the structure's order.", "Spin–orbit coupling is left out, which can move the gradients at and beside Pu. In our tests it moved some heavy elements' by next to nothing, and Bi's in Bi₂Se₃ by over half.", "The gradients are those of the magnetic state, whose order, uneven filling of the orbitals or slight distortion can give a site a gradient or an asymmetry that the structure's symmetry forbids. Where it makes a site's atoms differ, the largest is given. An NQR line leaves out the hyperfine field of that order, which would split it.", "The remaining notes are on the crystal's structure and ground state.", "r²SCAN+U can choose the wrong magnetic order, or give one to a crystal that really has none."], "caution": "Some of these results are doubtful; see the notes after them.", "structure": {"cell": {"a": 7.146, "b": 7.701, "c": 12.755, "beta": 121.78}, "sites": [["Na", "4e", 0.1983, 0.0967, 0.7382], ["Ag", "2a", 0, 0, 0], ["Pu", "2d", 0.5, 0, 0.5], ["Br", "4e", 0.1023, 0.1843, 0.428], ["Br", "4e", 0.2447, 0.6815, 0.4216], ["Br", "4e", 0.4055, 0.0588, 0.2533]], "relaxed_in": "r²SCAN+U (U = 1 eV on Pu)", "starting_structure": "a calculated one from the Alexandria database"}, "values": {"sites": {"Na": {"Vzz_1e21_V_per_m2": -0.45, "asymmetry": 0.91, "isotope": "23Na", "quadrupole_coupling_size_MHz": 1.13, "highest_NQR_line_MHz": 0.635}, "Ag": {"Vzz_1e21_V_per_m2": 3.91, "asymmetry": 0.51}, "Pu": {"Vzz_1e21_V_per_m2": null}, "Br1": {"Vzz_1e21_V_per_m2": 10.6, "asymmetry": 0.29, "Vzz_axis": "at 18° to its shortest bond (to Ag)", "isotope": "79Br", "quadrupole_coupling_size_MHz": 79.2, "highest_NQR_line_MHz": 40.2}, "Br2": {"Vzz_1e21_V_per_m2": 9.99, "asymmetry": 0.34, "Vzz_axis": "at 24° to its shortest bond (to Ag)", "isotope": "79Br", "quadrupole_coupling_size_MHz": 74.6, "highest_NQR_line_MHz": 38.0}, "Br3": {"Vzz_1e21_V_per_m2": 8.59, "asymmetry": 0.89, "Vzz_axis": "at 17° to its shortest bond (to Pu)", "isotope": "79Br", "quadrupole_coupling_size_MHz": 64.1, "highest_NQR_line_MHz": 36.1}}}, "ground_state": {"method": "r²SCAN+U", "program": "dft", "energy_above_hull_meV_per_atom": 21, "magnetic_order": "ferromagnetic", "kind_of_order_is_decided_in_this_method": false}, "notes_on_the_results": {"notes": ["In 10²¹ V/m², Vzz comes out as +7.9 (asymmetry 0.34) at Pu. That isn't given as a value, since the f shell may be partly filled, and this calculation can't be relied on for which of its orbitals are filled.", "By Löwdin's projections, Br1's p orbital along the axis of Vzz holds 1.77 electrons, and the two across it 1.86 each on average; Br2's p orbital along the axis of Vzz holds 1.78 electrons, and the two across it 1.86 each on average; Br3's p orbital along the axis of Vzz holds 1.78 electrons, and the two across it 1.87 each on average. These counts move charge from anions to cations, so they compare only between sites with like neighbours, and to about 0.03 electron. In our tests an imbalance of under 0.2 electron followed the gradient poorly.", "Where the asymmetry is near 1, Vzz's sign and axis say little.", "The remaining notes are on the crystal's structure and ground state.", "The ground state's moments on plutonium are the spins alone, without the orbital moments that spin–orbit coupling brings. The real moments on plutonium, and their order, may be quite different, or they may vanish.", "The magnetic order is undecided, since the lowest states are too close to rank with confidence. The spins lie 7.1 Å or more apart and hardly couple, so they would be paramagnetic at all but the lowest temperatures.", "The gap depends on the order: in r²SCAN+U and on the same k-points, another state, with opposed spins and no net moment, has a gap that is 0.11 eV wider.", "The electrons with a U may settle in several states, and this is the lowest that a search found in this cell."]}, "run_times": {"this_property": ["r²SCAN+U single point with electric field gradients (20 atoms, 72 k-points, spin-polarised): 81 s on 16 vCPUs (Intel Xeon).", "r²SCAN+U single point (20 atoms, 72 k-points, spin-polarised): 95 s on 16 vCPUs (Intel Xeon).", "Together these used 47 vCPU-minutes."]}}